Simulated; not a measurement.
{"title": "A matched pair for the selective deposition of Ru: RuCp₂, with no inhibitor, on TaN(100) and on SiO₂", "precursor": "RuCp₂ [bis(cyclopentadienyl)ruthenium]", "co-reactant": "H₂ [hydrogen]", "series": ["Selective deposition: RuCp₂ [bis(cyclopentadienyl)ruthenium], with no inhibitor, on two surfaces. The first is each member in turn, and the second is amorphous SiO₂ with 4.1 OH per nm²", "Selective deposition: each precursor, with no inhibitor, on two surfaces. The first is bare cubic TaN(100), distorted, and the second is amorphous SiO₂ with 4.1 OH per nm²"], "method": "Plane-wave PAW DFT, on periodic slabs. Learned potentials quenched any glass and proposed the poses and paths, and r²SCAN+rVV10 refined the lowest, so it gives the structures, bond lengths and charges. The other functionals' energies are single points on those structures, with hybrids only where the slab has a gap. A lower pose or path may exist, and only a few sorts of first reaction were searched.", "known_errors": "Such calculations failed our test of whether they predict a measured selectivity. A kinetic rule, which we fixed beforehand, turned their energies into a call of growth on one surface, on the other, or with no selectivity. It was right for 22 of 50 published cases (44%), where always saying “no selectivity” is right for 25. Of the 25 selective cases it got 6 and had 3 backwards, and it called 9 of the other 25 selective. Where all the functionals agreed it was right for 19 of 38. On 24 further cases it got 11, as does that same guess. This tests the slabs, the energies and that rule together, and says nothing of any one energy's accuracy. The simpler comparisons of rates that are given here weren't tested themselves, and neither they nor the methods' agreement should be read as a forecast of whether or where a film grows. Each surface is one small, ideal patch, which is taken to stay as it is. A rate is that of the most reactive site that was found, however scarce, so a face with few such sites can seem as reactive as one with many. Steps, grain boundaries, dirt, later reactions, the precursor's decomposition in the gas and the growth of nuclei are left out, so a ratio of first steps' rates isn't a film's selectivity. This method's transition states missed our check against measurements: r²SCAN+rVV10 put 18 of 19, mostly of small molecules on silicon and metals, lower against the gas than experiments do, and was off by 0.38 eV on average (76% of their mean size, or 3.7 decades in a rate at 250 °C), and rev-vdW-DF2 by 0.30 eV (59%). A second check judged r²SCAN+rVV10's mean errors by pass marks that we fixed beforehand. Its measurements are mostly of small molecules, and its desorptions mostly of weakly bound ones, near 200 K. The 55 free-energy barriers to desorption from metals were 22% off, mostly too high, which passes, but is no better than guessing one value for all (rev-vdW-DF2 was 30% off, mostly too low, and misses). Without Au and Ag r²SCAN+rVV10's error is 32%, which would miss. The 31 on bare oxides and graphite were 18% off, which passes (rev-vdW-DF2 was 29% off, and misses). The 20 prefactors of desorption were 1.5 decades off, mostly too high, which only just passes, but is no better than guessing one value for all. The 16 free-energy barriers to a first reaction on metals were 26% off, mostly too low, which misses (rev-vdW-DF2 was 26% off, mostly too low, and misses). The 14 free-energy barriers to a layer's decomposition on metals were 51% off, mostly too high, which misses, and is no better than guessing one value for all (rev-vdW-DF2 was 50% off, and misses). The worst was four times too high, in a perfect layer that left its fragments no free site, and 3 more layers gave no value. The 10 chances that a precursor reacts at a collision were 4.2 decades off, too high in 8, which misses, and is no better than guessing one value for all (rev-vdW-DF2 was 4.0 decades off, too high in 8, and misses). About half of those references are our estimates from the dose that saturates a face, whereas the calculation is for its best site. The 12 chances that H₂ or CH₄ reacts at a collision with a metal were 1.6 decades off, too high in 12, which passes (rev-vdW-DF2 was 1.0 decades off, too high in 10, and passes). The 43 full layers' densities were 27% off, which misses. On metals the outcome was right for 42 of 43 molecules that react on heating, and 18 of 27 that leave whole, which misses. Another 5 of its slowest cases hadn't ended. No rate was checked for a precursor of Mo, Ru or Hf, on a native oxide, or for any precursor on a layer. The TaN(100) slab isn't in its lowest form. The values here count from the slab as it was prepared, unless they say otherwise. We didn't test whether a state has taken a lower form. Our TaN(100) has only three planes, which may be too few. The SiO₂ slab isn't in its lowest form. The values here count from the slab as it was prepared, unless they say otherwise.", "definitions": "Energies are electronic ones, in eV, with no zero-point term. A binding energy, a top and a reaction energy count from the surface and the molecule apart, and are negative where they lie lower. A reaction's top is its highest saddle, or what stands in for one, and its products may lie higher still. Its barrier is that top above the whole molecule's bound state, as it's given. No barrier was searched between that state and the gas or a path's start, so the desorption barrier is taken as the binding's size. A reaction's values are those of the site where its path was followed, and its product may lie lower at another. A table of the fastest reaction's rates takes each method's own fastest at each temperature. A star marks what is bound to the surface, and ·H a molecule or ligand that has taken up a hydrogen.", "rates": {"about": "Rates are by transition-state theory, from each named method's energies on r²SCAN+rVV10's structures, with a value for each temperature. The spread is the range of the methods' logarithms. rev-vdW-DF2 and optB88-vdW are close kin, so their agreement shows little. Gases are ideal, with their translation, rigid rotation, symmetry number and spin. Calculated vibrations are r²SCAN+rVV10's harmonic ones, of the whole molecule and of the surface's light atoms that it engages. A small imaginary one counts as real, and any under 50 cm⁻¹ is raised to that. Estimated vibrations come from a rule of ours, which turns a gas's rigid motions into soft vibrations and is fitted to calculated ones, so their prefactors are only typical ones. On 919 calculated states, most of them outside that fit, it misses the free energy's thermal part by 12% on average (about 13-fold in a rate at 280 °C), and by far more with bulky ligands, so it's shifted to match a like calculated state where there is one. Every site is taken to cover 0.2 nm², to match the calculated one, to ignore its neighbours and to trap each molecule that strikes it while it's empty. Desorption follows from that by detailed balance. “At once” marks a constant over kT/h, about 10¹³ s⁻¹, where this theory fails and no spread is given. A reaction's rate is how fast an unreacted site is converted for good, if that were its only reaction. A product can fall back until its by-product leaves, or until a further step uses it up, which is assumed to take a second. Only the time that a site spends unreacted is counted, so a rate can exceed that step's. An H atom that splits off an arriving molecule on a metal is assumed not to return. The rate includes the wait for a molecule, so it can't exceed the collisions, and methods that all reach that limit may still differ on the barrier. Tunnelling, other conformers and a weakly bound molecule's free gliding are left out, so the spread isn't the whole error. These are single steps on an ideal face, and not rates of growth.", "celsius": [150, 250, 350], "pressures_Pa": {"precursor": 10, "co-reactant": 100}}, "surfaces": {"TaN(100)": {"is": "bare cubic TaN(100), distorted", "note": "Real cubic TaN has vacancies. This perfect, thin slab distorts, which lifts one top N in four and lowers the energy by about 0.17 eV for each top Ta. That pattern is this cell's, not a measured one, and an adsorbate can change it.", "work_function_eV": {"r²SCAN+rVV10": 3.34}}, "SiO₂": {"is": "amorphous SiO₂ with 4.1 OH per nm²", "note": "This is one patch of 1.5 nm² of one glass, whose sites differ from each other and from other patches'. It has strained small rings, and hollows about 5 Å deep.", "slab's_band_edges_from_the_vacuum_eV": {"r²SCAN+rVV10": {"highest_filled": -8.15, "lowest_empty": -1.93}, "HSE06-D3(BJ)": {"highest_filled": -9.09, "lowest_empty": -1.75}}}}, "precursor_on_the_clean_surfaces": {"TaN(100)": {"cell": "1.54 nm², 96 atoms before the gas, 3×3 k-points and 510 eV", "doubts": ["Some of these results are doubtful; see the notes after them."], "whole_molecule": {"shortest_distances_Å": {"its C to the face's Ta": 2.24, "its Ru to the face's N": 2.13}, "its_most_stretched_bond": "Ru–C, by 73%", "bader_charge_of_the_bound_molecule_e": -1.25, "binding_energy_eV": {"r²SCAN+rVV10": -1.95, "rev-vdW-DF2": -1.57, "optB88-vdW": -1.71, "spread": "0.38 eV (19%)"}, "vibrations": "calculated"}, "fastest_reaction_by_r²SCAN+rVV10_at_250_C": {"equation": "RuCp₂ → C₁₀H₉Ru* + H*, by C–H scission, on the face's metal atoms", "doubts": ["Some of these results are doubtful; see the notes after them."], "sort": "scission of one of its C–H bonds on the face's metal atoms", "lengths_at_its_top_Å": {"C–H, parting": 1.68}, "bader_charge_of_the_gas's_atoms_at_its_end_e": -1.71, "barrier_eV": {"r²SCAN+rVV10": 1.22, "rev-vdW-DF2": 1.19, "optB88-vdW": 1.2, "spread": "0.03 eV (2%)"}, "reaction_energy_eV": {"r²SCAN+rVV10": -2.03, "rev-vdW-DF2": -1.59, "optB88-vdW": -1.81, "spread": "0.44 eV (22%)"}, "vibrations": "calculated", "log10_prefactor_per_second_at_250_C": 13.5, "notes_on_the_results": {"doubts": ["By r²SCAN+rVV10 at 250 °C its H could return within a second, so its rate holds only if that H is carried off."]}}, "other_reactions": [{"equation": "RuCp₂ → Ru(C₅H₅)* + C₅H₅*", "no_result": "DFT followed it, but its top, its product or its rate was unsound, so its values are left out. As calculated it wasn't clearly faster than those that are given, though it might be."}, {"equation": "RuCp₂ → C₁₀H₉Ru* + H*, by C–H scission, with the H going to the face's N", "doubts": ["Its top is the highest structure on the lowest way through all that DFT's search calculated, and may be no true saddle."], "r²SCAN+rVV10": {"reaction_energy_eV": -1.38}, "notes_on_the_results": {"doubts": ["At 250 °C its product mostly falls back."]}}], "notes_on_the_results": {"doubts": ["The bound molecule has a bond far longer than in the gas (Ru–C, by 73%), so it's only loosely called whole. Its binding, and the barriers that count from it, are those of a molecule that has already opened or partly come apart.", "The single point of the bound molecule has a force of 0.18 eV/Å, where the run that made its structure had 0.03. That run had no spin, and the single point has moments."]}}}, "co_reactant_on_the_clean_surface": {"TaN(100)": {"cell": "1.54 nm², 96 atoms before the gas, 3×3 k-points and 510 eV", "doubts": ["Some of these results are doubtful; see the notes after them."], "whole_molecule": {"shortest_distances_Å": {"its H to the face's Ta": 2.24}, "bader_charge_of_the_bound_molecule_e": 0.0, "binding_energy_eV": {"r²SCAN+rVV10": -0.19, "rev-vdW-DF2": -0.08, "optB88-vdW": -0.08, "spread": "0.11 eV (58%)"}, "vibrations": "calculated", "desorption": {"log10_rate_constant_per_second": {"r²SCAN+rVV10": ["at once", "at once", "at once"], "rev-vdW-DF2": ["at once", "at once", "at once"], "optB88-vdW": ["at once", "at once", "at once"]}}}, "fastest_reaction_by_r²SCAN+rVV10_at_250_C": {"equation": "H₂ → H* + H*, on the face's metal atoms", "doubts": ["Some of these results are doubtful; see the notes after them."], "sort": "scission of its H–H bond on the face's metal atoms", "lengths_at_its_top_Å": {"H–H, parting": 1.07}, "bader_charge_of_the_gas's_atoms_at_its_end_e": -0.92, "barrier_eV": {"r²SCAN+rVV10": 0.33, "rev-vdW-DF2": 0.38, "optB88-vdW": 0.4, "spread": "0.07 eV (21%)"}, "top_eV": {"r²SCAN+rVV10": 0.13, "rev-vdW-DF2": 0.3, "optB88-vdW": 0.32, "spread": "0.19 eV (146%)"}, "reaction_energy_eV": {"r²SCAN+rVV10": -1.17, "rev-vdW-DF2": -0.83, "optB88-vdW": -0.94, "spread": "0.34 eV (29%)"}, "vibrations": "calculated", "log10_prefactor_per_second_at_250_C": 12.2, "notes_on_the_results": {"doubts": ["By r²SCAN+rVV10 at 250 °C its H could return within a second, so its rate holds only if that H is carried off."]}}, "log10_rate_of_the_fastest_reaction_per_site_per_second": {"r²SCAN+rVV10": [2.4, 2.7, 2.9], "rev-vdW-DF2": [0.4, 1.1, 1.5], "optB88-vdW": [0.2, 0.9, 1.4], "spread": [2.2, 1.8, 1.5]}, "other_reactions": [{"equation": "H₂ → H* + H*, with one H going to the face's N", "r²SCAN+rVV10": {"top_eV": 0.4, "reaction_energy_eV": -0.54}, "notes_on_the_results": {"doubts": ["At 250 °C its product mostly falls back."]}}], "notes_on_the_results": {"doubts": ["The single point of the bound molecule has a force of 0.13 eV/Å, where the run that made its structure had 0.02. That run had no spin, and the single point has moments."]}}}, "co_reactant_on_what_the_precursor_leaves_at_250_C": {"SiO₂": {"the_fragment": "It's the product of O–H* + RuCp₂ → O–Ru(C₅H₅)* + CpH. The fragment is taken as given. An atom that is called the face's may be the fragment's.", "cell": "1.45 nm², 111 atoms before the gas, 1×1 k-points and 540 eV", "whole_molecule": {"shortest_distances_Å": {"its H to the face's Ru": 1.76}, "its_most_stretched_bond": "H–H, by 13%", "bader_charge_of_the_bound_molecule_e": -0.02, "binding_energy_eV": {"r²SCAN+rVV10": -0.39, "rev-vdW-DF2": -0.32, "optB88-vdW": -0.32, "HSE06-D3(BJ)": -0.38, "ωB97M-V": -0.4, "spread": "0.08 eV (21%)"}, "vibrations": "calculated", "desorption": {"log10_prefactor_per_second_at_250_C": 15.2, "log10_rate_constant_per_second": {"r²SCAN+rVV10": [11.8, 12.4, 12.9], "rev-vdW-DF2": [12.6, "at once", "at once"], "optB88-vdW": [12.6, "at once", "at once"], "HSE06-D3(BJ)": [11.9, 12.5, 13.0], "ωB97M-V": [11.7, 12.3, 12.8], "spread": [0.9, null, null]}}}, "fastest_reaction_by_r²SCAN+rVV10_at_250_C": {"equation": "Ru(C₅H₅)* + H₂ → RuH* + CpH", "doubts": ["Some of these results are doubtful; see the notes after them."], "sort": "transfer of its hydrogen to the fragment's C₅H₅", "lengths_at_its_top_Å": {"H–H, parting": 3.1, "H–C, forming": 1.1, "Ru–H, forming": 1.58}, "barrier_eV": {"r²SCAN+rVV10": 1.33, "rev-vdW-DF2": 1.29, "optB88-vdW": 1.24, "HSE06-D3(BJ)": 1.42, "ωB97M-V": 1.52, "spread": "0.28 eV (21%)"}, "top_eV": {"r²SCAN+rVV10": 0.94, "rev-vdW-DF2": 0.97, "optB88-vdW": 0.92, "HSE06-D3(BJ)": 1.04, "ωB97M-V": 1.13, "spread": "0.21 eV (22%)"}, "reaction_energy_with_the_by_product_in_the_gas_eV": {"r²SCAN+rVV10": 4.0, "rev-vdW-DF2": 4.14, "optB88-vdW": 4.1, "HSE06-D3(BJ)": 3.87, "ωB97M-V": 3.74, "spread": "0.40 eV (10%)"}, "the_same_with_the_product_settled_to_a_lower_form_which_the_rates_do_not_use_eV": {"r²SCAN+rVV10": 2.6, "rev-vdW-DF2": 2.95, "optB88-vdW": 2.92, "HSE06-D3(BJ)": 2.49, "ωB97M-V": 2.49, "spread": "0.46 eV (18%)"}, "desorption_barrier_of_the_by_product_eV": {"r²SCAN+rVV10": 4.0, "rev-vdW-DF2": 4.05, "optB88-vdW": 4.04, "HSE06-D3(BJ)": 3.75, "ωB97M-V": 3.51, "spread": "0.54 eV (14%)"}, "vibrations": "calculated", "log10_prefactor_per_second_at_250_C": 12.4, "notes_on_the_results": {"doubts": ["By r²SCAN+rVV10 at 250 °C its product mostly falls back, so its rate rests on the assumed further step, and would be higher if that is quicker.", "Another proposed path, which might be lower, came to nothing in DFT."]}}, "log10_rate_of_the_fastest_reaction_per_site_per_second": {"r²SCAN+rVV10": [-12.3, -11.9, -11.7], "rev-vdW-DF2": [-13.2, -12.7, -12.3], "optB88-vdW": [-12.9, -12.4, -12.1], "HSE06-D3(BJ)": [-13.6, -12.9, -12.5], "ωB97M-V": [-15.0, -14.1, -13.5], "spread": [2.7, 2.2, 1.8]}, "other_reactions": [{"equation": "Ru(C₅H₅)* + H₂ → RuH(C₅H₅)* + H*, with that H on an atom that held the fragment", "r²SCAN+rVV10": {"top_eV": 0.51, "reaction_energy_eV": 0.4}, "notes_on_the_results": {"doubts": ["At 250 °C its product mostly falls back."]}}]}}, "run_times": {"about": "Measured hours of all the calculations that this pair draws on, most of which other records share. A card is a GPU.", "programs": ["dft", "dft", "PET-MAD-S 1.6.0", "simple-dftd3 1.7"], "r²SCAN+rVV10": {"core_hours": 3576.1}, "rev-vdW-DF2": {"core_hours": 188.56}, "optB88-vdW": {"core_hours": 128.29}, "HSE06-D3(BJ)": {"core_hours": 29.04, "card_hours": 0.06}, "ωB97M-V": {"core_hours": 95.82, "card_hours": 0.15}, "searches, and other runs": {"core_hours": 454.29, "card_hours": 0.13}}}